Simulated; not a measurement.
{"formula": "BaSb2", "space_group": "P2_1/m", "property": "Raman spectrum", "method": {"name": "harmonic modes at Γ, from force constants by displacements in r²SCAN+rVV10", "program": "The DFT code, with our own scripts for the modes and their symmetries", "known_error": "In our tests on 8 metals, half of 23 measured Raman lines were met within 2.1%, but three were 13 to 15% off."}, "notes": ["Only a few kinds of bond are examined in naming a mode's motion, so it may also stretch others.", "The lines' areas aren't calculated.", "The k-points can move a metal's low modes far: in our tests a denser mesh raised one by half in one metal, and made a large imaginary one real in another.", "Wavevectors q are in the reciprocal axes of the conventional cell.", "The values leave out spin–orbit coupling."], "caution": "Some of these results are doubtful; see the notes after them.", "structure": {"cell": {"a": 5.194, "b": 4.388, "c": 9.469, "beta": 101.13}, "sites": [["Ba", "2e", 0.0859, 0.25, 0.2152], ["Sb", "2e", 0.4536, 0.25, 0.8965], ["Sb", "2e", 0.6704, 0.25, 0.4782]], "relaxed_in": "r²SCAN+rVV10", "starting_structure": "a calculated one from the Materials Project"}, "values": {"lines_allowed_by_symmetry": 9, "strongest_line_cm-1": null, "strongest_line_percent_of_area": null, "strongest_line_efficiency_1e-9_per_cm_per_sr": null, "total_efficiency_1e-9_per_cm_per_sr": null, "lines": [{"frequency_cm-1": 45, "symmetry": "Ag", "kinetic_energy_and_motion": "Ba 50%, Sb 50%"}, {"frequency_cm-1": 71, "symmetry": "Bg", "kinetic_energy_and_motion": "Ba 94%"}, {"frequency_cm-1": 90, "symmetry": "Ag", "kinetic_energy_and_motion": "Ba 58%, Sb 42%"}, {"frequency_cm-1": 98, "symmetry": "Ag", "kinetic_energy_and_motion": "Sb 59%, Ba 41%"}, {"frequency_cm-1": 124, "symmetry": "Ag", "kinetic_energy_and_motion": "Sb 52%, Ba 48%"}, {"frequency_cm-1": 139, "symmetry": "Bg", "kinetic_energy_and_motion": "Sb 98%; stretches Sb–Sb"}, {"frequency_cm-1": 145, "symmetry": "Bg", "kinetic_energy_and_motion": "Sb 96%; stretches Sb–Sb"}, {"frequency_cm-1": 149, "symmetry": "Ag", "kinetic_energy_and_motion": "Sb 100%; stretches Sb–Sb"}, {"frequency_cm-1": 166, "symmetry": "Ag", "kinetic_energy_and_motion": "Sb 97%; stretches Sb–Sb"}], "optical_modes_by_where_symmetry_allows_them": {"Raman": "6Ag + 3Bg", "infrared": "2Au + 4Bu"}}, "ground_state": {"method": "r²SCAN+rVV10", "program": "dft", "energy_above_hull_meV_per_atom": 0, "magnetic_order": "none"}, "notes_on_the_results": {"notes": ["In r²SCAN+rVV10 the crystal has no gap, so any laser would be in resonance.", "Its harmonic spectrum, by frozen waves, leaves it unsettled whether any mode is imaginary. The lowest came out at 2i cm⁻¹ at q = (1/3, 0, 1/3).", "The remaining notes are on the crystal's structure and ground state.", "The ground state's bands, in r²SCAN+rVV10, touch or overlap only slightly, and that functional can close a real gap."]}, "run_times": {"this_property": ["r²SCAN+rVV10 finite-difference Γ-point phonons with their ground state (6 atoms, 432 k-points): 4.3 min on 16 vCPUs (AMD EPYC)."]}}